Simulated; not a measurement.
{"formula": "CuAlGeS4", "space_group": "I-4", "property": "point defect", "of": {"defect": "Cu vacancy"}, "method": {"name": "r²SCAN supercell at one k-point, searched from several starting structures in PBEsol, corrected for its size, and set against HSE06's band edges", "program": "VASP 6.6.1, with our DFT code for the band edges and the permittivity, and pydefect 0.10.1 for the correction"}, "notes": ["Charges from +1 to −1 were calculated, in a supercell of 56 atoms whose images lie 10.7 Å apart. There, at one mean-value k-point, away from Γ, VASP relaxed seven defect structures with PBEsol, and then, with r²SCAN, the best at each charge that the defect held. A relaxation stops, often at its first step in the second functional, once it is predicted to gain under 4 meV more in the first or 8 meV in the second, and that gain is counted. One that runs out of steps may have up to 50 meV left. The size correction (after Kumagai and Oba) uses a static permittivity of 7.8 to 9.2 by axis.", "The remaining notes are on the crystal's structure and ground state.", "r²SCAN puts Cu's and Ag's filled d levels too high, so such a compound's gap is typically 0.6 to 1.1 eV too narrow, and can close."], "caution": "Some of these results are doubtful; see the notes after them.", "structure": {"cell": {"a": 5.338, "c": 10.031}, "sites": [["Cu", "2a", 0, 0, 0], ["Al", "2b", 0, 0, 0.5], ["Ge", "2c", 0, 0.5, 0.25], ["S", "8g", 0.2452, 0.2498, 0.3719]], "relaxed_in": "r²SCAN", "starting_structure": "a calculated one, made by putting other elements into a structure from the Materials Project or the Crystallography Open Database and relaxing it with the learned potential PET-OMat"}, "values": {"host_band_gap_eV": 2.97, "stable_charges": [0, -1], "transition_levels": [{"charges": "0/-1", "above_valence_band_eV": 0.24, "below_conduction_band_eV": 2.73, "kind": "shallow acceptor"}], "formation_energy_with_fermi_level_at_valence_band_top_eV": {"0": 1.23, "-1": 1.47}, "formation_energy_with_fermi_level_in_mid_gap_eV": -0.01, "growth_for_these_energies": {"favours_the_defect": "most", "chemical_potentials_from_elements_at_0_K_eV": {"Cu": -0.71}, "in_equilibrium_with": ["solid GeS₂ from the Materials Project", "solid CuAl₅S₈ from the Materials Project", "solid Cu₃GeS₄ from Alexandria"]}, "opposite_growth": {"chemical_potentials_from_elements_at_0_K_eV": {"Cu": -0.35}, "in_equilibrium_with": ["elemental Ge", "solid CuAlS₂ from the Materials Project", "solid Cu₅Ge₂S₇ (structure by analogy)"], "adds_to_formation_energy_eV": 0.36}}, "ground_state": {"method": "r²SCAN", "program": "our DFT code", "energy_above_hull_meV_per_atom": 0, "magnetic_order": "none"}, "notes_on_the_results": {"notes": ["Aligned by the mean electrostatic potential, HSE06's valence-band top lies 0.67 eV below r²SCAN's, and its conduction-band bottom 0.23 eV above r²SCAN's, whose gap is 2.08 eV with the supercell's settings. Unless it is said below, a deep level stays put while those edges move, so its depth changes by that edge's shift.", "The level (0/−1) is shallow: no deeper state of its hole was found by a search that began in PBEsol, and a hydrogen-like model with a calculated band mass of 1.2 free-electron masses binds it by roughly 0.24 eV.", "At a charge of −1, its 4 nearest S (at first 2.30 Å away) move about 0.05 Å inwards.", "With the Fermi level at the valence-band top, the formation energy is 2.95 eV at a charge of +1. By these runs that charge is never stable, and in a larger cell the defect may not keep it.", "With the Fermi level less than 1.50 eV below the conduction-band bottom its energy is below zero, so it would form until it had pushed the Fermi level back.", "HSE06 often makes so wide a gap too narrow, by a few tenths of an eV or, in the widest, by over 2 eV, so levels may lie further from one edge or both than is given, and one just inside the true gap may be missed. The edges' error also passes into the formation energies of charged states, and of those with a shallow or localised carrier."], "on_the_method": {"known_error": "This sort of defect wasn't checked systematically, but donors' levels deeper than 0.1 eV were 0.4 eV from measured ones on average, and anion vacancies' 0.6 eV; formation energies were 0.5 eV off for Schottky and Frenkel pairs, nearly all in halides, and a like calculation of neutral oxygen vacancies was 0.8 eV off."}}, "run_times": {"this_property": ["Our DFT code, r²SCAN single point (7 atoms, 75 k-points): 5 s on 4 vCPUs (AMD EPYC).", "Our DFT code, HSE06 single point with band energies (7 atoms, 75 k-points, bands at 5 k-points): 46 s on 16 vCPUs (AMD EPYC).", "Our DFT code, r²SCAN single point with band energies (7 atoms, 128 k-points, bands at 4 k-points): 8 s on 4 vCPUs (Intel Xeon).", "Our DFT code, r²SCAN DFPT Γ-point phonons, permittivity and Born charges with their ground state (7 atoms, 5×5×5 k-mesh, further k-points of its own for the field's response): 20 s on 16 vCPUs (AMD EPYC).", "pydefect, finite-size charge corrections, 6 runs: 2 to 3 s each on 4 vCPUs (AMD EPYC), summing to 14 s.", "Its runs, timed or not, include those on the perfect crystal, and any on an element, but not those behind its hull of competing phases."]}}